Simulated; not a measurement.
{"material": "amorphous La₃₉Sc₃₁Al₃₀ oxide", "family": "amorphous high-κ oxides", "design": {"base": "La", "second": "Al", "second_percent": 30, "third": "Sc", "third_percent": 31, "fourth": null, "fourth_percent": 0, "nitrogen": 0}, "nominal_atomic_percent": {"Al": 12.0, "La": 15.6, "O": 60.0, "Sc": 12.4}, "method": "One cell of this glass, which learned potentials quenched from the melt and DFT then relaxed. One cell's values scatter about the glass's. Springs kept the hot anions from pairing. So fast a quench leaves more disorder than a real glass has, and the composition may really crystallise or unmix. VASP then calculated the cells in r²SCAN+rVV10 at one k-point, without spin. A cell counts as relaxed if no force is over 0.15 eV/Å. A learned potential proposes how the ions follow a strain or a field, and directions in which it slides are pinned. That can leave one cell's modulus a fifth too high. The moduli are Voigt's averages, an upper bound. Neighbours are counted within 1.32 times the cation's usual distance to its three nearest anions, and their means are over the cations. The mean bond length averages each kind of bond's median. The formation energy is from the elements' crystals and molecules, whose runs had their own cutoff and k-meshes, with no correction. The electrons' responses are plain r²SCAN's. The spectrum is of independent electrons on a finer mesh, with the empty bands raised by HSE06's shift. Tauc's line is fitted where α is 30,000 to 200,000 per cm, and no gap is given where it ends well below the cells' lowest transitions. The index is at 633 nm, from ε∞ in a finite field, with that spectrum's dispersion.", "check_against_measurements": {"summary": "Against measurements on dense films and bulk glasses of oxides and oxynitrides, this method's mean error, and its root-mean-square error in a change, were: density 1% low and 5% (45 cases); Young's modulus 18% low and 21% (29 cases); index 1% high and 3% (34 cases); dielectric constant κ 3% low and 37% (76 cases); Tauc gap 13% low and 23% (31 cases, and 1 with no value). Over amorphous materials of all sorts, they were 1% high and 2% for 50 bond lengths, and 1% high and 13% for 53 coordination numbers. No formation energy or thermal conductivity was compared.", "properties": {"density": {"bar": "met", "least_change_taken_as_resolved": "12%"}, "Young's modulus": {"bar": "missed, with an error in a change of 21% (23% among films), against a bar of 11% and 64% for predicting no change", "least_change_taken_as_resolved": "26%"}, "refractive index": {"bar": "missed, with an error in a change of 4.1% among films, against a bar of 3.5% and 19% for predicting no change", "least_change_taken_as_resolved": "7%"}, "dielectric constant κ": {"bar": "missed, with an error in a change of 37% (45% among films), against a bar of 15% and 90% for predicting no change", "least_change_taken_as_resolved": "57%"}, "Tauc gap": {"bar": "missed, with an error in a change of 23%, against a bar of 9% and 39% for predicting no change", "least_change_taken_as_resolved": "26%"}, "mean bond length": {"bar": "missed, with an error in a change of 2.7% among films, against a bar of 2% and 22% for predicting no change", "least_change_taken_as_resolved": "4%"}, "mean coordination number": {"bar": "missed, with an error in a change of 13% (15% among films), against a bar of 10% and 69% for predicting no change", "least_change_taken_as_resolved": "17%"}}}, "known_limit": "In the comparison with measurements, five of nine films with much La or Zr had a calculated κ of 1.6 to 1.8 times the measured one, though two of LaLuO₃ had a third too little. So a rise in κ that comes from adding either may not be real.", "atoms_in_the_cell": {"Al": 12, "La": 15, "O": 60, "Sc": 13}, "density_g_per_cm3": 4.806, "youngs_modulus_gpa": 109.688, "mean_coordination": 5.7, "mean_bond_length_angstrom": 2.215, "formation_energy_ev_per_atom": -3.62, "static_dielectric_constant": 19.84, "refractive_index": 1.974, "tauc_gap_ev": 5.536, "bulk_modulus_gpa": 94.547, "shear_modulus_gpa": 41.973, "electronic_dielectric_constant": 3.788, "hse06_gap_between_levels_at_gamma_ev": 5.108, "failures": [], "structure_from_the_learned_potential": {"cubic_cell_side_angstrom": 11.07, "positions_angstrom": {"Al": [[1.908, 1.143, 8.43], [4.332, 8.3, 1.132], [8.996, 6.143, 0.429], [7.796, 0.979, 4.491], [10.397, 4.074, 10.278], [0.174, 2.555, 4.817], [3.69, 5.233, 1.87], [6.491, 5.939, 7.013], [2.176, 4.987, 4.698], [10.196, 0.992, 9.834], [1.611, 1.648, 0.459], [3.145, 1.972, 4.842]], "La": [[8.285, 8.623, 5.99], [8.248, 2.352, 1.028], [6.023, 8.639, 9.362], [5.272, 0.031, 6.329], [4.233, 0.354, 2.399], [5.753, 3.571, 4.379], [6.224, 6.857, 3.197], [7.345, 10.049, 2.01], [9.131, 4.739, 5.274], [7.808, 2.516, 8.094], [10.907, 11.033, 2.321], [3.773, 7.279, 6.739], [5.118, 1.322, 10.189], [5.848, 5.131, 10.558], [1.538, 6.772, 10.128]], "O": [[2.21, 2.819, 8.069], [5.524, 6.491, 8.404], [6.937, 2.906, 10.335], [8.429, 8.604, 9.163], [8.208, 6.312, 7.097], [0.351, 2.23, 1.515], [0.824, 9.084, 3.585], [6.211, 4.207, 6.921], [9.801, 7.078, 4.854], [10.431, 4.84, 8.694], [3.24, 0.23, 9.044], [0.865, 1.352, 9.902], [2.448, 5.315, 8.319], [4.535, 9.862, 11.034], [6.145, 0.47, 4.106], [9.63, 4.527, 0.784], [7.92, 8.663, 3.774], [3.857, 6.941, 2.386], [3.723, 4.914, 5.613], [8.222, 6.858, 1.776], [2.007, 0.05, 1.098], [3.977, 2.381, 3.382], [7.462, 5.034, 3.912], [8.045, 5.794, 10.063], [1.11, 0.205, 7.195], [0.95, 4.315, 10.875], [0.124, 0.807, 4.588], [0.056, 7.406, 7.826], [2.159, 6.825, 4.615], [6.277, 0.923, 1.188], [10.493, 2.731, 6.429], [10.599, 9.503, 6.206], [9.463, 0.619, 8.321], [3.404, 5.355, 0.12], [9.54, 2.609, 10.012], [0.174, 6.471, 2.224], [2.258, 4.776, 2.847], [0.66, 5.267, 5.795], [5.34, 4.696, 2.085], [10.228, 7.126, 10.646], [5.178, 9.198, 2.472], [3.169, 2.366, 0.21], [7.769, 2.557, 5.243], [5.602, 7.411, 0.255], [9.668, 9.195, 1.581], [2.067, 8.782, 6.302], [1.825, 3.094, 5.024], [9.372, 0.197, 0.1], [2.5, 8.292, 0.78], [10.506, 3.641, 3.659], [5.948, 6.868, 5.608], [8.271, 11.006, 5.825], [5.386, 9.058, 7.196], [2.635, 8.428, 8.955], [4.603, 3.555, 9.226], [8.661, 0.772, 2.952], [4.298, 2.204, 6.154], [0.442, 9.696, 9.889], [3.065, 0.204, 4.713], [6.317, 0.871, 8.237]], "Sc": [[1.843, 7.494, 2.731], [0.366, 4.324, 1.996], [9.675, 7.67, 2.905], [9.332, 6.706, 8.725], [0.821, 4.214, 7.445], [2.778, 3.866, 9.98], [2.576, 9.903, 10.481], [1.393, 10.271, 5.186], [0.49, 7.376, 5.726], [4.102, 3.829, 7.313], [9.758, 9.188, 10.6], [10.145, 0.453, 6.514], [0.929, 9.242, 7.951]]}}, "structure_relaxed_by_dft": {"cubic_cell_side_angstrom": 11.094, "positions_angstrom": {"Al": [[1.902, 1.144, 8.453], [4.351, 8.339, 1.12], [9.004, 6.159, 0.416], [7.799, 1.003, 4.501], [10.392, 4.102, 10.303], [0.177, 2.554, 4.822], [3.7, 5.263, 1.88], [6.499, 5.93, 7.045], [2.158, 4.973, 4.706], [10.205, 1.014, 9.864], [1.598, 1.623, 0.464], [3.179, 1.992, 4.882]], "La": [[8.329, 8.672, 6.018], [8.247, 2.377, 1.039], [6.033, 8.671, 9.353], [5.306, 0.024, 6.317], [4.24, 0.403, 2.419], [5.755, 3.731, 4.483], [6.27, 6.875, 3.15], [7.342, 10.091, 2.054], [9.161, 4.751, 5.26], [7.825, 2.505, 8.105], [10.908, 11.063, 2.327], [3.774, 7.255, 6.735], [5.114, 1.345, 10.206], [5.843, 5.162, 10.567], [1.539, 6.821, 10.143]], "O": [[2.177, 2.829, 8.117], [5.512, 6.504, 8.411], [6.944, 2.924, 10.345], [8.444, 8.622, 9.19], [8.205, 6.348, 7.102], [0.334, 2.233, 1.502], [0.824, 9.094, 3.591], [6.229, 4.193, 7.024], [9.834, 7.093, 4.859], [10.431, 4.854, 8.712], [3.24, 0.242, 9.069], [0.861, 1.303, 9.933], [2.431, 5.322, 8.357], [4.563, 9.885, 11.031], [6.189, 0.376, 4.104], [9.631, 4.546, 0.789], [7.938, 8.661, 3.796], [3.884, 6.971, 2.391], [3.665, 4.891, 5.689], [8.249, 6.894, 1.758], [2.004, 0.035, 1.115], [4.075, 2.425, 3.462], [7.547, 5.03, 3.834], [8.057, 5.798, 10.071], [1.123, 0.19, 7.215], [0.922, 4.348, 10.901], [0.124, 0.805, 4.599], [0.054, 7.419, 7.825], [2.159, 6.812, 4.615], [6.291, 0.94, 1.185], [10.497, 2.731, 6.426], [10.634, 9.529, 6.225], [9.503, 0.61, 8.348], [3.385, 5.389, 0.136], [9.557, 2.623, 10.039], [0.188, 6.49, 2.214], [2.27, 4.785, 2.852], [0.657, 5.271, 5.81], [5.362, 4.744, 2.074], [10.242, 7.128, 10.66], [5.158, 9.255, 2.46], [3.144, 2.362, 0.227], [7.705, 2.578, 5.26], [5.639, 7.451, 0.26], [9.678, 9.214, 1.588], [2.084, 8.793, 6.288], [1.829, 3.086, 5.015], [9.426, 0.184, 0.105], [2.531, 8.31, 0.767], [10.561, 3.67, 3.672], [5.877, 6.647, 5.548], [8.31, 11.068, 5.84], [5.596, 9.028, 7.092], [2.696, 8.448, 8.937], [4.573, 3.569, 9.295], [8.678, 0.819, 2.965], [4.285, 2.196, 6.233], [0.485, 9.607, 9.916], [3.069, 0.23, 4.711], [6.313, 0.862, 8.25]], "Sc": [[1.857, 7.513, 2.736], [0.367, 4.343, 1.988], [9.704, 7.685, 2.903], [9.355, 6.723, 8.734], [0.81, 4.24, 7.476], [2.747, 3.887, 10.044], [2.594, 9.924, 10.492], [1.404, 10.291, 5.179], [0.495, 7.379, 5.731], [4.075, 3.82, 7.382], [9.791, 9.2, 10.624], [10.187, 0.461, 6.535], [0.954, 9.25, 7.953]]}}, "run_times": ["melt and quench on the learned potential PET-MAD-S 1.6 (with VASP's single points, to correct its pressure), 6 runs (100 atoms): 5,728 to 9,083 s each on 4 vCPUs (AMD EPYC).", "r²SCAN+rVV10 relaxation in VASP, 6 runs (100 atoms): 486 to 2,522 s each on 16 vCPUs (AMD EPYC).", "r²SCAN response to a field in VASP, 4 runs (100 atoms): 1,860 to 6,368 s each on 16 vCPUs (AMD EPYC, Intel Xeon).", "r²SCAN response to a field in VASP (again, by damped steps, as the Born charges had missed their sum rule) (100 atoms): 4,557 s on 16 vCPUs (AMD EPYC).", "r²SCAN+rVV10 force constants in VASP, 4 runs (100 atoms): 1,145 to 2,547 s each on 16 vCPUs (AMD EPYC).", "r²SCAN+rVV10 elastic constants in VASP, 5 runs (100 atoms): 1,548 to 2,441 s each on 16 vCPUs (AMD EPYC).", "HSE06 levels in VASP, 4 runs (100 atoms): 346 to 536 s each on 16 vCPUs (AMD EPYC).", "r²SCAN optical spectrum in VASP, 4 runs (100 atoms): 1,318 to 1,855 s each on 16 vCPUs (AMD EPYC, Intel Xeon).", "r²SCAN+rVV10 elastic constants in VASP, with no result: 1,377 s on 16 vCPUs (Intel Xeon)."]}